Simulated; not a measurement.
{"formula": "Mn6CoNi", "space_group": "P4/mmm", "property": "magnetocrystalline anisotropy and orbital moments", "method": {"name": "r²SCAN with spin–orbit coupling, in the projected form, by second variation, summed by tetrahedra, without the spins' canting", "program": "dft", "known_error": "On 20 ferromagnetic metals in our tests, given their measured structures and orders, it had the measured easy direction for 16 and the anisotropy constant within a factor of two for 10, but another order can reverse its sign. r²SCAN has no unique form for spins that can tilt. On 60 random magnets with small cells, in the DFT code but with smearing, older PAW data and coarser k-meshes, the spin–orbit part in its multicollinear form, which we trust less, differed from the projected form's by a median of 21%, and had the other sign for 6."}, "notes": ["The anisotropy field is 2K/M, the magnetic hardness is √(K/μ₀M²), and the bound on the energy product is for a coercivity as large as that field.", "The anisotropy is for 0 K, and includes the dipolar energy. We haven't tested the orbital moments against measurements.", "The remaining notes are on the crystal's structure and ground state.", "r²SCAN puts the magnetic metals Cr, Fe and Co too low in energy beside many of their compounds, so one that has been made can seem unstable, most of all where that element is among its competing phases.", "A non-collinear magnetic order, of which none was calculated, may be lower.", "r²SCAN can give a metal moments that are too large, or that the real one lacks, and can choose the wrong order.", "r²SCAN's large moments on Mn made several metals' volumes over 5% too large in our tests."], "caution": "The crystal's structure or ground state is in some doubt; see the notes after the results.", "structure": {"cell": {"a": 5.194, "c": 3.772}, "sites": [["Mn", "2e", 0, 0.5, 0.5], ["Mn", "4j", 0.25, 0.25, 0], ["Co", "1b", 0, 0, 0.5], ["Ni", "1d", 0.5, 0.5, 0.5]], "relaxed_in": "r²SCAN", "starting_structure": "a calculated one from the Alexandria database"}, "values": {"anisotropy_constant_MJ_per_m3": 0.3, "anisotropy_energy_meV_per_magnetic_atom": 0.027, "easy_axis": "[110]", "hard_axis": "c", "direction_is_clear_of_the_k_point_error": true, "anisotropy_field_T": 0.95, "magnetic_hardness_parameter": 0.77, "bound_on_the_energy_product_kJ_per_m3": 129, "spin_magnetisation_T": 0.8, "orbital_moments_μB": {"spins along [110]": {"Mn1": 0.012, "Mn2": 0.011, "Co": 0.049, "Ni": 0.025}, "spins along [1 −1 0]": {"Mn1": 0.012, "Mn2": 0.01, "Co": 0.043, "Ni": 0.012}}}, "ground_state": {"method": "r²SCAN", "program": "dft", "energy_above_hull_meV_per_atom": 66, "magnetic_order": "ferrimagnetic"}, "notes_on_the_results": {"notes": ["In the calculated order, spins are opposed in all of the Mn2–Mn2 pairs at 2.60 Å and in half of the Co–Mn2 pairs at 2.63 Å. An element's sites are numbered as they come in the structure. The real crystal's pattern can be another.", "Spin–orbit coupling is added to the collinear state by second variation. In r²SCAN the spin moments within atomic spheres are Mn1 3.32; Mn2 3.31 and −3.73; Co 1.22; Ni 0.23 μB. The magnetic atoms are taken to be those of Mn1, Mn2 and Co.", "The easiest direction is [110]. Spins along [1 −1 0] cost 0.0275 meV per magnetic atom more, and along c, the hardest, 0.0316. The barrier between the first two is K = 0.303 MJ/m³, to within about 0.005 from the k-points and how they are summed. The order has less symmetry than the crystal, and these directions are for one of its domains.", "In meV per magnetic atom, the energy along [1 −1 0] less that along [110] is made of +0.090 from spin–orbit coupling in second variation with smearing, +0.001 from removing the smearing and −0.063 from the dipolar fields between the atoms (without a sample's shape). Half the change in each element's spin–orbit energy is Mn +0.022, Co +0.046, Ni +0.020. That splits what two elements cause together equally between them, and would add up to the first part if second order were exact.", "Orbital moments are means over a site's atoms, projected on orthogonalised (Löwdin) atomic orbitals, in second variation, and positive where parallel to the atom's spin.", "The dipolar part is summed over the spin density of the run without spin–orbit coupling. It leaves out each atom's field on itself, taking an atom to be all the points that lie nearest to it.", "In its projected form, r²SCAN sees the spin density only along the direction that is being tested, so a tilt of the spins away from that direction has no exchange field. Symmetry lets the spins cant when they lie along some of these directions. The projected form leaves out the energy of that canting, which can exceed the whole anisotropy, and reverse its sign.", "The finest k-mesh has 3,456 points. The directions' energies are summed on it by tetrahedra, which have no smearing but converge more slowly with the k-mesh. The density, the spin and orbital moments and the elements' shares have a Gaussian smearing of 0.1 eV. The PAW data and the cutoff, of 561 eV, are the defaults of the DFT code.", "The remaining notes are on the crystal's structure and ground state.", "In its magnetic order, a distortion strains the crystal by up to 2.5% and shifts atoms by up to 0.06 Å, which is averaged out in the structure that is given."]}, "run_times": {"this_property": ["r²SCAN single point (8 atoms, 432 k-points, spin-polarised): 26 s on 4 vCPUs (Intel Xeon).", "NumPy and SciPy, dipolar sum over the spin density: 4 s on 4 vCPUs (Intel Xeon).", "r²SCAN single point with force-theorem magnetic anisotropy, continued from the converged state (8 atoms, 432 k-points, 3,456-point k-mesh for the non-self-consistent bands, spin-polarised): 4.7 min on 4 vCPUs (Intel Xeon).", "Together these used 21 vCPU-minutes."]}}